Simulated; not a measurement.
{"material": "amorphous P₂Zr₂O₉ on GaAs", "family": "amorphous insulators on silicon, germanium and other cubic channels", "design": {"channel": "GaAs", "host": "Zr", "guest": "P", "share": 0.5, "nitrogen": 0}, "what": "one periodic stack of amorphous P₂Zr₂O₉ and GaAs(001), with two interfaces", "formula": "Ga48Zr20As40O102P20", "method": "A stack is periodic, with two abrupt interfaces on GaAs(001), and has no native oxide, interlayer, hydrogen or fixed charge. Both of the channel's faces end in Ga. The insulator has just enough extra anions to take the electrons of the faces' cut bonds. The insulator was melted and quenched between the faces by the learned potential PET-MAD, with every mass set to 25 u, under restraints that keep the channel whole, its back bonds free of anions, the anions apart and the film unpolarised. Then r²SCAN relaxed it for up to about eight steps at one k-point, with the channel's inner planes held, and lined up the two sides by the potentials at their atoms. The insulator's edges are medians over 6 cells of the glass alone, which PET-MAD quenched and r²SCAN relaxed. They are from PBE0 with 1/ε∞ of exact exchange, in one snapshot of PET-MAD's zero-point and 300 K vibrations. The channel's edges are HSE06's at r²SCAN's lattice, with the valence edge raised as spin–orbit coupling raises r²SCAN's. The code is our DFT code, but for the channel's lattice and spin–orbit shift and the glass's ε∞, which are VASP's.", "check_against_measurements": {"summary": "This method failed its check, against internal photoemission from one group on 12 channels and photoemission from seven groups on silicon. Between channels, a change in the insulator's conduction edge over the channel's valence edge was 0.68 eV off (root mean square), where 0.5 was allowed and predicting no change gives 0.70. A change of insulator was 0.69 eV off for electrons, against 0.64, and 0.87 for holes, against 0.92. Without silica, both were about twice as far off as predicting no change. Against internal photoemission, the conduction edges of insulators other than silica lay 0.5 eV too low on silicon, on average, and 0.5 eV too high on germanium. Barriers for holes were 0.7 eV too high on average, and Al₂O₃'s and HfO₂'s on silicon 0.9 to 2.3 eV too high. Nine of the alloy channels weren't compared, SiGe among them. The channel's gap, which the barrier for electrons subtracts, is unchecked, as are the density, the permittivity and the bonds.", "properties": {}}, "caveats": ["The potential feels no long-range field, and it sets where the ions near the interface end up, and so the interface's dipole. Melting eight pairs again in r²SCAN moved their mean barriers by up to 0.7 eV, and the standard errors leave that out.", "A stack has a gap if r²SCAN gives it over 0.3 eV at its one k-point. The others are averaged in, and the mean is unsound if they are the majority.", "By our own rule, a cell is partly crystallised if its cations' strongest Bragg peak is over half a perfect crystal's. Glassy ones have 0.15 to 0.4 of it, and some lie between.", "The hybrid's gaps of these glasses can miss those of real films by about 2 eV either way. Silica's is 9.9 eV against a measured 8.9 (Afanas'ev and Stesmans, 2000)."], "this_stack": {"electron_barrier_ev": 2.511, "hole_barrier_ev": 3.872, "r2scan_gap_at_one_k_point_ev": 1.861}, "mean_of_all_stacks": {"electron_barrier_ev": 2.627, "hole_barrier_ev": 3.757, "percent_with_a_gap": 70.0}, "partly_crystallised": false, "strongest_bragg_peak_of_the_cations": 0.322, "mean_atom_of_the_channel_faces": {"bonds_to_insulator_anions": 1.938, "bonds_to_insulator_cations": 0.062, "bonds_along_the_face": 0.0, "share_with_under_four_bonds": 0.062}, "largest_force_left_ev_angstrom": 0.06, "quench_ps": 13.8, "structure_from_learned_potential": {"lattice_angstrom": [[11.336, 0.0, 0.0], [0.0, 11.336, 0.0], [0.0, 0.0, 32.772]], "sites_fractional": [["Ga", 0.9794, 0.9849, 0.4342], ["Ga", 0.2872, 0.2847, 0.4213], ["Ga", 0.9972, 0.5041, 0.4241], ["Ga", 0.2641, 0.7713, 0.4306], ["Ga", 0.4707, 0.9776, 0.4363], ["Ga", 0.7502, 0.282, 0.4368], ["Ga", 0.4726, 0.4924, 0.4267], ["Ga", 0.773, 0.7821, 0.4332], ["As", 0.1258, 0.3768, 0.3853], ["As", 0.3766, 0.1184, 0.3883], ["As", 0.1242, 0.884, 0.3902], ["As", 0.3669, 0.632, 0.3851], ["As", 0.6249, 0.3852, 0.3883], ["As", 0.8672, 0.1341, 0.3948], ["As", 0.6218, 0.8808, 0.3923], ["As", 0.8742, 0.6379, 0.3877], ["Ga", 0.9945, 0.2452, 0.3467], ["Ga", 0.2478, 0.0012, 0.3451], ["Ga", 0.0063, 0.755, 0.3457], ["Ga", 0.2508, 0.5041, 0.3432], ["Ga", 0.5049, 0.2506, 0.3463], ["Ga", 0.7486, 0.0053, 0.3486], ["Ga", 0.5029, 0.7522, 0.3464], ["Ga", 0.7522, 0.504, 0.3453], ["As", 0.125, 0.125, 0.3027], ["As", 0.375, 0.375, 0.3027], ["As", 0.125, 0.625, 0.3027], ["As", 0.375, 0.875, 0.3027], ["As", 0.625, 0.125, 0.3027], ["As", 0.875, 0.375, 0.3027], ["As", 0.625, 0.625, 0.3027], ["As", 0.875, 0.875, 0.3027], ["Ga", 0.0, 0.0, 0.2594], ["Ga", 0.25, 0.25, 0.2594], ["Ga", 0.0, 0.5, 0.2594], ["Ga", 0.25, 0.75, 0.2594], ["Ga", 0.5, 0.0, 0.2594], ["Ga", 0.75, 0.25, 0.2594], ["Ga", 0.5, 0.5, 0.2594], ["Ga", 0.75, 0.75, 0.2594], ["As", 0.125, 0.375, 0.2162], ["As", 0.375, 0.125, 0.2162], ["As", 0.125, 0.875, 0.2162], ["As", 0.375, 0.625, 0.2162], ["As", 0.625, 0.375, 0.2162], ["As", 0.875, 0.125, 0.2162], ["As", 0.625, 0.875, 0.2162], ["As", 0.875, 0.625, 0.2162], ["Ga", 0.0, 0.25, 0.173], ["Ga", 0.25, 0.0, 0.173], ["Ga", 0.0, 0.75, 0.173], ["Ga", 0.25, 0.5, 0.173], ["Ga", 0.5, 0.25, 0.173], ["Ga", 0.75, 0.0, 0.173], ["Ga", 0.5, 0.75, 0.173], ["Ga", 0.75, 0.5, 0.173], ["As", 0.125, 0.125, 0.1297], ["As", 0.375, 0.375, 0.1297], ["As", 0.125, 0.625, 0.1297], ["As", 0.375, 0.875, 0.1297], ["As", 0.625, 0.125, 0.1297], ["As", 0.875, 0.375, 0.1297], ["As", 0.625, 0.625, 0.1297], ["As", 0.875, 0.875, 0.1297], ["Ga", 0.0026, 0.996, 0.086], ["Ga", 0.2527, 0.2486, 0.086], ["Ga", 0.0013, 0.4999, 0.084], ["Ga", 0.2474, 0.7527, 0.0867], ["Ga", 0.501, 0.0022, 0.0834], ["Ga", 0.756, 0.2439, 0.0847], ["Ga", 0.5072, 0.4945, 0.0874], ["Ga", 0.7516, 0.7512, 0.0851], ["As", 0.1336, 0.3746, 0.0413], ["As", 0.3763, 0.1298, 0.0403], ["As", 0.1242, 0.8729, 0.0407], ["As", 0.3828, 0.6292, 0.0491], ["As", 0.6323, 0.371, 0.0425], ["As", 0.8844, 0.1169, 0.0406], ["As", 0.6366, 0.8808, 0.0379], ["As", 0.8743, 0.6279, 0.04], ["Ga", 0.033, 0.2235, 0.9993], ["Ga", 0.2307, 0.0202, 0.9988], ["Ga", 0.9852, 0.7651, 0.9953], ["Ga", 0.2867, 0.4859, 0.0053], ["Ga", 0.4901, 0.2725, 0.9976], ["Ga", 0.7931, 0.9734, 0.9923], ["Ga", 0.5231, 0.7285, 0.004], ["Ga", 0.7268, 0.5196, 0.9988], ["O", 0.9594, 0.0718, 0.7559], ["P", 0.4133, 0.6692, 0.7564], ["O", 0.8739, 0.7437, 0.6602], ["O", 0.2481, 0.9829, 0.8736], ["P", 0.9699, 0.386, 0.4908], ["O", 0.9203, 0.8137, 0.8334], ["P", 0.9236, 0.4205, 0.9397], ["O", 0.885, 0.165, 0.8211], ["O", 0.4109, 0.5023, 0.6875], ["Zr", 0.877, 0.2366, 0.578], ["O", 0.9138, 0.3963, 0.893], ["Zr", 0.5039, 0.4456, 0.7361], ["O", 0.7137, 0.2735, 0.5749], ["O", 0.3505, 0.5625, 0.534], ["O", 0.1461, 0.4581, 0.7233], ["O", 0.676, 0.2921, 0.4841], ["P", 0.4413, 0.1131, 0.5196], ["O", 0.2054, 0.81, 0.7999], ["O", 0.8215, 0.9649, 0.8772], ["Zr", 0.1914, 0.4272, 0.7851], ["O", 0.5645, 0.4174, 0.9145], ["P", 0.383, 0.9936, 0.8649], ["O", 0.4331, 0.8996, 0.8959], ["O", 0.2889, 0.3725, 0.5661], ["O", 0.7379, 0.2035, 0.743], ["P", 0.0373, 0.9691, 0.7375], ["P", 0.0208, 0.1468, 0.5079], ["Zr", 0.2354, 0.2078, 0.5815], ["O", 0.9836, 0.8678, 0.7628], ["Zr", 0.0588, 0.7252, 0.8046], ["O", 0.1693, 0.9798, 0.7435], ["O", 0.3317, 0.1878, 0.6864], ["O", 0.4321, 0.1119, 0.8721], ["Zr", 0.8813, 0.9749, 0.8118], ["O", 0.3358, 0.8188, 0.564], ["P", 0.6822, 0.6491, 0.8637], ["O", 0.7774, 0.9356, 0.686], ["O", 0.4328, 0.7862, 0.6512], ["O", 0.7226, 0.6829, 0.4736], ["O", 0.6225, 0.3532, 0.7028], ["O", 0.1487, 0.2721, 0.6278], ["P", 0.2853, 0.3956, 0.8728], ["O", 0.8846, 0.3857, 0.4523], ["O", 0.014, 0.9723, 0.6918], ["O", 0.3798, 0.0717, 0.7516], ["O", 0.7566, 0.7515, 0.7277], ["O", 0.3558, 0.3109, 0.8982], ["Zr", 0.366, 0.7309, 0.5135], ["O", 0.4926, 0.0877, 0.4769], ["O", 0.6711, 0.7164, 0.8228], ["O", 0.719, 0.1796, 0.6682], ["Zr", 0.318, 0.9052, 0.7689], ["P", 0.0774, 0.573, 0.7078], ["O", 0.5544, 0.7308, 0.5222], ["O", 0.4478, 0.7655, 0.7874], ["O", 0.1493, 0.398, 0.8791], ["O", 0.782, 0.6981, 0.8898], ["O", 0.9792, 0.5166, 0.6825], ["Zr", 0.6158, 0.3545, 0.536], ["P", 0.6926, 0.4183, 0.8188], ["O", 0.9055, 0.102, 0.6168], ["Zr", 0.4144, 0.941, 0.5971], ["O", 0.6151, 0.4683, 0.7847], ["Zr", 0.0296, 0.3501, 0.6627], ["O", 0.0531, 0.9455, 0.9019], ["O", 0.3791, 0.38, 0.4491], ["O", 0.4947, 0.4448, 0.5754], ["O", 0.1211, 0.1562, 0.8811], ["P", 0.7805, 0.7986, 0.6837], ["O", 0.6298, 0.323, 0.8414], ["O", 0.5657, 0.6401, 0.8854], ["O", 0.3864, 0.8557, 0.458], ["O", 0.1326, 0.1229, 0.9747], ["O", 0.6588, 0.5284, 0.5206], ["O", 0.3294, 0.7348, 0.7268], ["O", 0.0434, 0.7227, 0.9446], ["O", 0.402, 0.9549, 0.8216], ["O", 0.7508, 0.0491, 0.9456], ["O", 0.4901, 0.0142, 0.5482], ["O", 0.6506, 0.7736, 0.6617], ["O", 0.597, 0.602, 0.9773], ["O", 0.3058, 0.066, 0.6061], ["O", 0.542, 0.1498, 0.7117], ["P", 0.4035, 0.1758, 0.7233], ["O", 0.309, 0.3691, 0.8271], ["P", 0.7837, 0.0786, 0.9017], ["O", 0.267, 0.7591, 0.909], ["O", 0.0652, 0.0526, 0.479], ["Zr", 0.1527, 0.6027, 0.9147], ["O", 0.0833, 0.1637, 0.5492], ["O", 0.033, 0.4967, 0.9462], ["O", 0.8115, 0.3835, 0.7991], ["O", 0.8795, 0.8794, 0.4542], ["O", 0.4149, 0.4108, 0.9806], ["O", 0.1624, 0.6337, 0.6771], ["O", 0.9169, 0.381, 0.5321], ["P", 0.1156, 0.024, 0.8717], ["O", 0.7275, 0.5221, 0.8491], ["Zr", 0.4675, 0.54, 0.9327], ["O", 0.8086, 0.4819, 0.9516], ["O", 0.9377, 0.3048, 0.9629], ["Zr", 0.9352, 0.8014, 0.8992], ["O", 0.89, 0.1617, 0.8996], ["O", 0.1247, 0.5577, 0.8084], ["O", 0.4876, 0.2311, 0.5351], ["O", 0.921, 0.3558, 0.6188], ["Zr", 0.5388, 0.2489, 0.8965], ["O", 0.0529, 0.3136, 0.7976], ["O", 0.3615, 0.5501, 0.7701], ["P", 0.6163, 0.6354, 0.4971], ["O", 0.7259, 0.9414, 0.7856], ["O", 0.5335, 0.6379, 0.7368], ["O", 0.0578, 0.6887, 0.8693], ["O", 0.0489, 0.2693, 0.4835], ["O", 0.2759, 0.5718, 0.9581], ["O", 0.5395, 0.1986, 0.9524], ["O", 0.5324, 0.8756, 0.7167], ["Zr", 0.3335, 0.6312, 0.6634], ["Zr", 0.6405, 0.8023, 0.7699], ["P", 0.3558, 0.8332, 0.931], ["Zr", 0.8754, 0.0813, 0.6733], ["O", 0.5151, 0.5991, 0.4668], ["O", 0.9521, 0.2387, 0.7021], ["O", 0.0463, 0.4923, 0.4795], ["O", 0.5429, 0.9629, 0.6434], ["O", 0.8912, 0.1435, 0.5178], ["O", 0.41, 0.2956, 0.7482], ["O", 0.3104, 0.9297, 0.9586], ["O", 0.0685, 0.0078, 0.8289], ["O", 0.4489, 0.755, 0.952], ["O", 0.877, 0.8562, 0.9658], ["O", 0.3251, 0.5555, 0.6085], ["O", 0.6757, 0.1304, 0.8814], ["O", 0.3075, 0.1211, 0.5219], ["O", 0.3235, 0.5249, 0.8835], ["P", 0.6573, 0.2228, 0.7062], ["Zr", 0.9913, 0.2658, 0.8618], ["P", 0.5412, 0.8544, 0.6709], ["O", 0.0404, 0.6526, 0.742], ["Zr", 0.9019, 0.2502, 0.7682], ["P", 0.3673, 0.4826, 0.5711], ["O", 0.2283, 0.7025, 0.4782]]}, "structure_after_r2scan": {"lattice_angstrom": [[11.336, 0.0, 0.0], [0.0, 11.336, 0.0], [0.0, 0.0, 32.772]], "sites_fractional": [["Ga", 0.9747, 0.9785, 0.4348], ["Ga", 0.2861, 0.2824, 0.4227], ["Ga", 0.9961, 0.502, 0.4263], ["Ga", 0.2603, 0.7668, 0.4305], ["Ga", 0.4649, 0.9708, 0.438], ["Ga", 0.7443, 0.2757, 0.4366], ["Ga", 0.4675, 0.4916, 0.4279], ["Ga", 0.7687, 0.7784, 0.4341], ["As", 0.1245, 0.3756, 0.3869], ["As", 0.3755, 0.1162, 0.3896], ["As", 0.1218, 0.8824, 0.3908], ["As", 0.3659, 0.6308, 0.3852], ["As", 0.6216, 0.3854, 0.3894], ["As", 0.8655, 0.1304, 0.3954], ["As", 0.6193, 0.8796, 0.3933], ["As", 0.8726, 0.635, 0.3893], ["Ga", 0.9932, 0.2438, 0.3471], ["Ga", 0.2468, 0.0004, 0.3454], ["Ga", 0.0042, 0.7528, 0.3461], ["Ga", 0.2491, 0.5021, 0.3435], ["Ga", 0.5031, 0.2497, 0.3466], ["Ga", 0.747, 0.003, 0.3486], ["Ga", 0.5026, 0.7518, 0.3464], ["Ga", 0.7509, 0.5023, 0.3457], ["As", 0.125, 0.125, 0.3027], ["As", 0.375, 0.375, 0.3027], ["As", 0.125, 0.625, 0.3027], ["As", 0.375, 0.875, 0.3027], ["As", 0.625, 0.125, 0.3027], ["As", 0.875, 0.375, 0.3027], ["As", 0.625, 0.625, 0.3027], ["As", 0.875, 0.875, 0.3027], ["Ga", 0.0, 0.0, 0.2594], ["Ga", 0.25, 0.25, 0.2594], ["Ga", 0.0, 0.5, 0.2594], ["Ga", 0.25, 0.75, 0.2594], ["Ga", 0.5, 0.0, 0.2594], ["Ga", 0.75, 0.25, 0.2594], ["Ga", 0.5, 0.5, 0.2594], ["Ga", 0.75, 0.75, 0.2594], ["As", 0.125, 0.375, 0.2162], ["As", 0.375, 0.125, 0.2162], ["As", 0.125, 0.875, 0.2162], ["As", 0.375, 0.625, 0.2162], ["As", 0.625, 0.375, 0.2162], ["As", 0.875, 0.125, 0.2162], ["As", 0.625, 0.875, 0.2162], ["As", 0.875, 0.625, 0.2162], ["Ga", 0.0, 0.25, 0.173], ["Ga", 0.25, 0.0, 0.173], ["Ga", 0.0, 0.75, 0.173], ["Ga", 0.25, 0.5, 0.173], ["Ga", 0.5, 0.25, 0.173], ["Ga", 0.75, 0.0, 0.173], ["Ga", 0.5, 0.75, 0.173], ["Ga", 0.75, 0.5, 0.173], ["As", 0.125, 0.125, 0.1297], ["As", 0.375, 0.375, 0.1297], ["As", 0.125, 0.625, 0.1297], ["As", 0.375, 0.875, 0.1297], ["As", 0.625, 0.125, 0.1297], ["As", 0.875, 0.375, 0.1297], ["As", 0.625, 0.625, 0.1297], ["As", 0.875, 0.875, 0.1297], ["Ga", 0.0041, 0.994, 0.0863], ["Ga", 0.2526, 0.2469, 0.0864], ["Ga", 0.0005, 0.4986, 0.085], ["Ga", 0.248, 0.7519, 0.0874], ["Ga", 0.501, 0.0008, 0.084], ["Ga", 0.7564, 0.2426, 0.0853], ["Ga", 0.5082, 0.493, 0.0877], ["Ga", 0.7512, 0.7501, 0.0857], ["As", 0.1285, 0.3706, 0.0427], ["As", 0.3734, 0.1244, 0.0408], ["As", 0.125, 0.8691, 0.0409], ["As", 0.3802, 0.6256, 0.0501], ["As", 0.6314, 0.3672, 0.043], ["As", 0.881, 0.112, 0.0419], ["As", 0.6337, 0.8769, 0.0386], ["As", 0.8722, 0.6238, 0.0413], ["Ga", 0.0272, 0.2192, 0.0015], ["Ga", 0.2278, 0.0162, 0.9985], ["Ga", 0.9852, 0.7581, 0.9973], ["Ga", 0.2812, 0.4812, 0.008], ["Ga", 0.4869, 0.2667, 0.9995], ["Ga", 0.7918, 0.9652, 0.9947], ["Ga", 0.5181, 0.7253, 0.0054], ["Ga", 0.7241, 0.5163, 0.0], ["O", 0.9596, 0.0599, 0.76], ["P", 0.3954, 0.6527, 0.7606], ["O", 0.8307, 0.7171, 0.6656], ["O", 0.2498, 0.9741, 0.868], ["P", 0.9576, 0.3783, 0.4915], ["O", 0.9151, 0.8032, 0.8365], ["P", 0.918, 0.4141, 0.9423], ["O", 0.8789, 0.1539, 0.8243], ["O", 0.3949, 0.4942, 0.6914], ["Zr", 0.856, 0.2221, 0.5761], ["O", 0.9101, 0.3836, 0.8961], ["Zr", 0.4901, 0.4358, 0.7389], ["O", 0.6946, 0.2631, 0.5748], ["O", 0.3266, 0.5514, 0.537], ["O", 0.1336, 0.4425, 0.7283], ["O", 0.6702, 0.2816, 0.4845], ["P", 0.4275, 0.1094, 0.5229], ["O", 0.1935, 0.8053, 0.8026], ["O", 0.8208, 0.9566, 0.8803], ["Zr", 0.1884, 0.4109, 0.7885], ["O", 0.5579, 0.4058, 0.9189], ["P", 0.3865, 0.9814, 0.8629], ["O", 0.4298, 0.8867, 0.8951], ["O", 0.2775, 0.3595, 0.5718], ["O", 0.7285, 0.186, 0.7507], ["P", 0.021, 0.9524, 0.7381], ["P", 0.0086, 0.1387, 0.5083], ["Zr", 0.2157, 0.1952, 0.5846], ["O", 0.9675, 0.8539, 0.7648], ["Zr", 0.0512, 0.7106, 0.8076], ["O", 0.1546, 0.9495, 0.7391], ["O", 0.3385, 0.1718, 0.6886], ["O", 0.4358, 0.0985, 0.8724], ["Zr", 0.8738, 0.9634, 0.8143], ["O", 0.3274, 0.8084, 0.5641], ["P", 0.6766, 0.6397, 0.8673], ["O", 0.7496, 0.9203, 0.6883], ["O", 0.3962, 0.7807, 0.6573], ["O", 0.7062, 0.6864, 0.4749], ["O", 0.6053, 0.3304, 0.7104], ["O", 0.1296, 0.2571, 0.632], ["P", 0.2809, 0.3784, 0.877], ["O", 0.8762, 0.3807, 0.4526], ["O", 0.9842, 0.9582, 0.6936], ["O", 0.3357, 0.0761, 0.7599], ["O", 0.7257, 0.748, 0.7343], ["O", 0.3497, 0.2934, 0.9029], ["Zr", 0.3563, 0.716, 0.5134], ["O", 0.4767, 0.0747, 0.4811], ["O", 0.6585, 0.7107, 0.8274], ["O", 0.6862, 0.1508, 0.6772], ["Zr", 0.3045, 0.8932, 0.7693], ["P", 0.0594, 0.5518, 0.7128], ["O", 0.544, 0.7207, 0.5274], ["O", 0.4253, 0.7475, 0.7923], ["O", 0.1449, 0.3827, 0.8839], ["O", 0.7768, 0.6897, 0.8928], ["O", 0.9577, 0.4925, 0.69], ["Zr", 0.604, 0.3495, 0.5342], ["P", 0.6847, 0.4105, 0.8207], ["O", 0.8736, 0.0884, 0.6166], ["Zr", 0.3937, 0.9321, 0.5986], ["O", 0.6051, 0.4602, 0.7872], ["Zr", 0.0015, 0.3328, 0.663], ["O", 0.0603, 0.9305, 0.9027], ["O", 0.379, 0.376, 0.451], ["O", 0.4832, 0.4405, 0.5749], ["O", 0.1219, 0.1425, 0.8827], ["P", 0.7449, 0.7841, 0.6889], ["O", 0.6217, 0.3178, 0.8444], ["O", 0.5617, 0.6282, 0.8897], ["O", 0.3815, 0.8475, 0.4594], ["O", 0.1279, 0.1208, 0.9765], ["O", 0.6528, 0.5223, 0.5199], ["O", 0.3071, 0.713, 0.7315], ["O", 0.0403, 0.7114, 0.9466], ["O", 0.4132, 0.9419, 0.8199], ["O", 0.7478, 0.0416, 0.9483], ["O", 0.4779, 0.02, 0.5548], ["O", 0.61, 0.7627, 0.6702], ["O", 0.5919, 0.5969, 0.98], ["O", 0.2763, 0.0486, 0.609], ["O", 0.5251, 0.1342, 0.7311], ["P", 0.3836, 0.1682, 0.7305], ["O", 0.3031, 0.3505, 0.8315], ["P", 0.7845, 0.0707, 0.9048], ["O", 0.2627, 0.7488, 0.9096], ["O", 0.0587, 0.0444, 0.4811], ["Zr", 0.1494, 0.5908, 0.9166], ["O", 0.0642, 0.1571, 0.5511], ["O", 0.0312, 0.4844, 0.949], ["O", 0.8031, 0.3737, 0.8012], ["O", 0.8754, 0.8743, 0.4562], ["O", 0.4091, 0.4044, 0.9838], ["O", 0.1382, 0.6131, 0.6803], ["O", 0.901, 0.3695, 0.5324], ["P", 0.116, 0.0115, 0.8717], ["O", 0.7228, 0.5154, 0.8507], ["Zr", 0.4625, 0.5311, 0.9362], ["O", 0.8064, 0.484, 0.9525], ["O", 0.9221, 0.3024, 0.9683], ["Zr", 0.9324, 0.7923, 0.9019], ["O", 0.8943, 0.1496, 0.9042], ["O", 0.1255, 0.5454, 0.8116], ["O", 0.472, 0.2317, 0.5341], ["O", 0.8994, 0.3405, 0.618], ["Zr", 0.536, 0.2381, 0.8993], ["O", 0.0446, 0.3021, 0.8015], ["O", 0.3501, 0.5322, 0.7752], ["P", 0.6056, 0.6328, 0.4993], ["O", 0.7115, 0.934, 0.7919], ["O", 0.5161, 0.6269, 0.7411], ["O", 0.0508, 0.6756, 0.8716], ["O", 0.037, 0.2613, 0.4848], ["O", 0.2701, 0.5668, 0.9607], ["O", 0.5372, 0.188, 0.9551], ["O", 0.4893, 0.8725, 0.7231], ["Zr", 0.31, 0.6176, 0.6664], ["Zr", 0.6152, 0.801, 0.7776], ["P", 0.3506, 0.8258, 0.9309], ["Zr", 0.848, 0.0653, 0.6732], ["O", 0.4986, 0.5969, 0.4709], ["O", 0.9265, 0.2192, 0.7027], ["O", 0.0361, 0.4846, 0.4826], ["O", 0.5116, 0.9551, 0.6494], ["O", 0.8777, 0.1323, 0.5168], ["O", 0.3807, 0.2939, 0.7521], ["O", 0.3039, 0.9262, 0.9566], ["O", 0.0606, 0.9979, 0.8301], ["O", 0.4422, 0.7506, 0.9538], ["O", 0.8781, 0.8503, 0.9678], ["O", 0.316, 0.5438, 0.6119], ["O", 0.6796, 0.1274, 0.8843], ["O", 0.2937, 0.1152, 0.5269], ["O", 0.3199, 0.5077, 0.8871], ["P", 0.6385, 0.2005, 0.7166], ["Zr", 0.991, 0.254, 0.8652], ["P", 0.5032, 0.8483, 0.677], ["O", 0.0232, 0.6335, 0.7466], ["Zr", 0.8955, 0.2374, 0.7715], ["P", 0.3539, 0.472, 0.5733], ["O", 0.2206, 0.6933, 0.4774]]}, "definitions": "The barrier for holes is the channel's valence edge less the insulator's, and that for electrons is the insulator's conduction edge less the channel's. By our own rule, the glass's valence edge passes over one filled level for every 20 anions, which in oxides usually puts it 0.2 to 0.7 eV under the highest, and with nitrogen can put it further. Its conduction edge passes over up to as many empty levels that are spread over fewer than ten atoms.", "run_times": ["r²SCAN and HSE06 on the channel's crystal in our DFT code (8 atoms): 46 s on 16 vCPUs (Intel Xeon).", "melt, quench and vibrations of the glass with PET-MAD, 6 runs (104 atoms): 822 to 900 s each on 4 vCPUs (Intel Xeon).", "r²SCAN relaxation of the glass in our DFT code, 6 runs (104 atoms): 122 to 902 s each on 16 vCPUs (AMD EPYC, Intel Xeon).", "levels of the glass in our DFT code, once with HSE06 and twice with dielectric-dependent PBE0, 6 runs (104 atoms): 188 to 591 s each on 16 vCPUs (AMD EPYC, Intel Xeon).", "melt and quench of the insulator on the channel with PET-MAD, 10 runs (230 atoms): 764 to 1,260 s each on 16 vCPUs (AMD EPYC).", "r²SCAN relaxation of the stack in our DFT code, 10 runs (230 atoms): 311 to 726 s each on 16 vCPUs (AMD EPYC, Intel Xeon)."]}